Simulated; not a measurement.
{"formula": "Ti3VZn2", "space_group": "Cmmm", "property": "magnetic ground state among collinear orders", "method": {"name": "r²SCAN", "program": "dft", "known_error": "On metals of V to Ni other than oxides and halides in our tests, it told rightly whether a magnet has a net moment or is an antiferromagnet in 82 of 96, made strong magnets' net moments 14% too large on average, and gave moments to 13 of 22 that have no magnetic order. Its competing phases and elements may have used any of our builds. Put on one zero, their energies agreed within 0.13 meV per atom in nine of ten, but about one magnetic run in fifty ended in another state."}, "notes": ["The moments are spins alone, and a site's is that within a sphere whose radius is about 0.4 of its atom's shortest bond.", "A label such as Ti1 counts that element's sites, in the structure's order.", "Plain r²SCAN's moments in the antiferromagnetic metals that we tested were about right where the measured ones are large, but 1 to 2 μB too high where those are about 2 μB or less. Plain r²SCAN also gives moments, small or large, to many metals that have no magnetic order."], "caution": "Some of these results are doubtful; see the notes after them.", "structure": {"cell": {"a": 4.449, "b": 13.31, "c": 6.303}, "sites": [["Ti", "4k", 0, 0, 0.2434], ["Ti", "8n", 0, 0.3318, 0.2442], ["V", "4i", 0, 0.1674, 0], ["Zn", "2b", 0.5, 0, 0], ["Zn", "2c", 0.5, 0, 0.5], ["Zn", "4j", 0, 0.1659, 0.5]], "relaxed_in": "r²SCAN", "starting_structure": "a calculated one from the Alexandria database"}, "values": {"magnetic_order": "antiferromagnetic", "kind_of_order_is_decided_in_this_method": true, "net_moment_μB_per_formula_unit": 0.0, "site_moments_μB": {"Ti1": [0.29, -0.29], "Ti2": [0.27, -0.27], "V": [1.76, -1.76]}, "list_of_orders": [{"order": "the ground state's order (spins opposed in none of the V–V pairs at 3.12 Å, none at 4.45 Å and half at 6.30 Å)", "energy_meV_per_magnetic_atom": -34}, {"order": "parallel spins", "energy_meV_per_magnetic_atom": 0}, {"order": "spins opposed in none of the V–V pairs at 3.12 Å, 1/3 at 4.45 Å and all at 6.30 Å", "energy_meV_per_magnetic_atom": 48}, {"order": "spins opposed in half of the V–V pairs at 3.12 Å, 2/3 at 4.45 Å and half at 6.30 Å", "energy_meV_per_magnetic_atom": 53}, {"order": "spins opposed in all of the V–V pairs at 3.12 Å, none at 4.45 Å and half at 6.30 Å", "energy_meV_per_magnetic_atom": 84}]}, "ground_state": {"method": "r²SCAN", "program": "dft", "energy_above_hull_meV_per_atom": 8}, "notes_on_the_results": {"notes": ["By their coarse meshes of k-points, the list's energies can be several meV off.", "Spins are parallel out to 4.45 Å, and opposed in half of the V–V pairs at 6.30 Å and in 2/5 at 7.03 Å. The spins form alternating (001) layers, 6.3 Å apart.", "This is the lowest state found from 13 collinear starts. The list's distances and energies, per V, are from rougher runs with fewer k-points, on the structure relaxed from parallel spins. With the two compared states relaxed and with the full k-points, this state lies 36 meV per V below parallel spins. The list leaves out further states, from +53 up."]}}